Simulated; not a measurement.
{"formula": "SrCu3Ru4O12", "space_group": "Im-3", "property": "Mössbauer parameters", "of": {"nucleus": "99Ru"}, "method": {"name": "r²SCAN", "program": "dft", "known_error": "In our tests its isomer shifts missed 11 measured ones by 0.06 mm/s on average, of a range of 1.9."}, "notes": ["The parameters are for atoms at rest. Velocities are for the γ ray of 89.4 keV. The coupling is eQVzz, for the excited level's tabulated quadrupole moment Q of +231 mb (Stone, IAEA, INDC(NDS)-0833, 2021).", "The hyperfine field rests on the calculated magnetic order, leaves out its orbital and dipolar parts, which can be as large, and isn't given as a value. In our tests on two oxides, with parallel spins, it was 0.9 and 2.9 times the measured one.", "The isomer shift is against Ru metal, from the density at the nucleus by a straight line that is fitted to the measured shifts of 11 sites. Four of those are complex ions, which we calculated in salts of our own choice. We haven't compared this nucleus's calculated couplings with measured ones.", "The gradients are those of the magnetic state, whose order, uneven filling of the orbitals or slight distortion can give a site a gradient or an asymmetry that the structure's symmetry forbids.", "The gradient at Ru depends on how its open d shell is filled, which spin–orbit coupling, left out here, can change. In our tests on four salts of Fe with nearly degenerate d orbitals, the splittings were mostly 1.6 to 3 times too large.", "The remaining notes are on the crystal's structure and ground state.", "Without a U, r²SCAN can turn an insulating oxide or halide with moments into a metal.", "r²SCAN can give a metal moments that are too large, or that the real one lacks, and can choose the wrong order."], "caution": "The crystal's structure or ground state is in some doubt; see the notes after the results.", "structure": {"cell": {"a": 7.443}, "sites": [["Sr", "2a", 0, 0, 0], ["Cu", "6b", 0, 0.5, 0.5], ["Ru", "8c", 0.25, 0.25, 0.25], ["O", "24g", 0, 0.1751, 0.3113]], "relaxed_in": "r²SCAN", "starting_structure": "a calculated one from the Materials Project"}, "values": {"sites": {"Ru": {"isomer_shift_mm_per_s": -0.36, "quadrupole_coupling_mm_per_s": 0.02, "Vzz_1e21_V_per_m2": 0.24, "asymmetry": 0, "Vzz_axis": "along ⟨111⟩", "contact_hyperfine_field_T": null}}}, "ground_state": {"method": "r²SCAN", "program": "dft", "energy_above_hull_meV_per_atom": 0, "magnetic_order": "ferrimagnetic"}, "notes_on_the_results": {"notes": ["At Ru the calculation gives a contact hyperfine field of −23.0 T, counted as positive along the crystal's net spin moment.", "By Löwdin's projections, Ru's d orbitals hold 6.30 electrons, and dxy + dx²−y² − (dxz + dyz)/2 − dz² is −0.01, with z along the axis of Vzz. These counts move charge from anions to cations, so they compare only between sites with like neighbours, and to about 0.03 electron. A positive imbalance makes Vzz more positive, but uneven p orbitals, which aren't counted, often outweigh it.", "The remaining notes are on the crystal's structure and ground state.", "The ground state leaves out spin–orbit coupling, which is strong on Ru, and can change or remove the moments, and with them the order and any gap."]}, "run_times": {"this_property": ["r²SCAN single point with electric field gradients, 2 runs (20 atoms, spin-polarised): 27 s (8×8×8 k-mesh) and 67 s (864 k-points) on 16 vCPUs.", "r²SCAN single point (20 atoms, 8×8×8 k-mesh, spin-polarised): 33 s on 16 vCPUs (AMD EPYC).", "Together these used 34 vCPU-minutes."]}}